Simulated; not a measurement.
{"formula": "Ac(OH)Br2", "space_group": "P2_1/m", "property": "band gap", "method": {"name": "HSE06, without phonons or spin–orbit coupling, but for the values that name the coupling", "program": "dft", "known_error": "In our tests on crystals other than halides to which it gave 4 to 6 eV, HSE06 missed 14 measured band gaps by 0.4 eV on average, nearly always too narrow, and 28 edges of absorption by as much, either way."}, "notes": ["The change that spin–orbit coupling makes to the gap is from HSE06 made self-consistent with it.", "Coordinates of k are in the reciprocal axes of the conventional cell."], "caution": "The crystal's structure or ground state is in some doubt; see the notes after the results.", "structure": {"cell": {"a": 6.148, "b": 4.242, "c": 8.877, "beta": 106.39}, "sites": [["Ac", "2e", 0.318, 0.25, 0.2294], ["O", "2e", 0.8406, 0.25, 0.7254], ["H", "2e", -0.0331, 0.25, 0.6801], ["Br", "2e", 0.2941, 0.25, 0.5887], ["Br", "2e", 0.7555, 0.25, 0.066]], "relaxed_in": "r²SCAN+rVV10", "starting_structure": "a calculated one from the Alexandria database"}, "values": {"band_gap_eV": 5.3, "gap_type": "indirect", "valence_top_at": "Γ", "conduction_bottom_at": "zone-boundary point k = (0.5, 0, −0.5)", "least_direct_gap_eV": 5.68, "least_direct_gap_at": "zone-boundary point k = (0.5, 0, −0.5)", "band_gap_with_spin_orbit_eV": 5.12, "least_direct_gap_with_spin_orbit_eV": 5.59}, "ground_state": {"method": "r²SCAN+rVV10", "program": "dft", "energy_above_hull_meV_per_atom": 35, "band_gap_eV": 4.57, "band_gap_with_spin_orbit_eV": 4.41, "magnetic_order": "none"}, "notes_on_the_results": {"notes": ["The remaining notes are on the crystal's structure and ground state.", "The crystal's relaxation moved far from the starting structure.", "The crystal's strongest bonds, judged by their lengths, formed layers before its relaxation, and now form a three-dimensional network."]}, "run_times": {"this_property": ["HSE06 single point with band energies, 2 runs (10 atoms): 9 s (18 k-points, bands at 1 k-point) and 13 s (30 k-points, bands at 6 k-points) on 16 vCPUs.", "HSE06+SOC single point with band energies (10 atoms, 18 k-points, bands at 1 k-point): 3.5 min on 32 vCPUs (Intel Xeon).", "Together these used 2.0 vCPU-hours."]}}